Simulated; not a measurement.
{"material": "Gd on CdS(0001)", "family": "semiconductors under one contact", "design": {"semiconductor": "CdS", "face": "(0001)", "contact": "Gd"}, "name": "Gd on CdS(0001)", "semiconductor": "CdS", "semiconductor_face": "(0001)", "contact": "Gd", "contact_structure": "hcp", "contact_space_group": "P6_3/mmc", "spin": "none, so any magnetic order is left out", "terminating_element": null, "segregated_element": null, "method": "Periodic cells of alternating semiconductor and contact, each with two interfaces and its own orientation of the contact, which takes the strain. The learned potential PET-MAD chose each cell's endings and arrangement. Our DFT code then relaxed all but the semiconductor's middle in r²SCAN (PAW, 480 eV). A barrier joins r²SCAN's Fermi level to the bulk's HSE06 band edges through the electrostatic potential in that middle, with spin–orbit coupling in the valence edge. It is the named face's, and the interface energy is the mean of that face's and the opposite one's. The interface energy is against the bulk semiconductor and the strained contact, whose strain energy is the learned potential's, at the chemical potentials given, which are in the middle of any range that is left free, and against the pure element for any added atoms. That with no reservoir has each cell at the potentials that favour it least, of those that the two crystals allow. A relaxation has settled once its forces are under 0.12 eV/Å and the next step promises under 0.03 eV, or once they are under 0.35 eV/Å and two steps have gained under 0.03 eV.", "check_against_measurements": {"summary": "The calculated electron barriers were compared with 84 published values, for cleanly laid metals and a few silicides on 16 semiconductors, and their difference between two semiconductors under one contact was 0.42 eV off (root mean square), or 0.38 eV without two partly finished cases. Diamond, SiC, GaN and ZnO were then set aside, as their barriers had been 0.6 to 1.2 eV off in separate checks of changing the contact, and on the other eleven it was 0.30 eV off, against 0.58 eV for predicting none, with barriers that were 0.16 eV too low on average, and nearly 0.4 eV on ZnS, ZnTe and CdTe. The difference between two contacts on one III–V crystal was worse than predicting none, and so was that between two nitrides or other such compounds on Si or Ge. On Ge, counting a later comparison, six of the seven contacts that were calculated under 0.35 eV measure 0.49 to 0.60. The ordered alloys, InAs, GaSb, AlSb, AlP, BP, BAs, BeTe, CdSe, the polar faces of CdS, compound contacts on any of these but Si and Ge, hole barriers, interface energies and the effect of changing the face are unchecked.", "properties": {"electron barrier": {"bar": "missed, with an error in a change of 0.42 eV, against a bar of 0.40 and 1.50 for predicting no change, once two partly finished cases are counted", "least_change_taken_as_resolved": "0.45 eV"}}, "failed": {"a barrier's change between two contacts on one III–V crystal": "an error in a change of 0.22 eV, against a bar of 0.40 and 0.17 for predicting no change", "a barrier's change between two nitrides or other such compounds on Si or Ge": "an error in a change of 0.36 eV, against a bar of 0.40 and 0.26 for predicting no change"}}, "known_limit": "Where our DFT code holds a lanthanide's 4f shell in the core, it uses pslibrary's PAW files with an added f projector. That projector was set by agreement with VASP, so a repeat in VASP isn't wholly independent.", "notes": ["on this polar face the barrier is rough, as the potential's slope in the semiconductor's middle is followed in a straight line to the face", "the 4f electrons of Gd are held in the core, as for a trivalent atom", "every interface is clean and at 0 K; the search lets the outer 3 to 4 Å of each crystal mix, which for a reactive metal can take up most or all of the contact, as that may be only 11 Å thick", "the search is short and can miss the lowest arrangement, and the barriers have no image lowering or band bending", "the k-mesh is shifted to leave out the zone's centre, so states at a band's very edge aren't sampled; a negative barrier means that the Fermi level lies in the band, and its size is rough", "VASP supplied the band edges' small steps from the k-mesh to the true extrema, and the spin–orbit shift", "the learned potential was given Y in place of Gd", "the search could add or remove outer atoms, so the element that meets the contact needn't be the one that usually ends this face"], "caution": "Some of these results are doubtful; see the notes after them.", "electron_barrier_eV": -0.2, "hole_barrier_eV": 2.36, "hse06_band_gap_eV": 2.16, "interface_energy_J_per_m2": -4.4, "interface_energy_with_no_reservoir_J_per_m2": -3.4, "values_are": "means over the cells", "cells_without_a_result": 0, "barrier_standard_error_eV": 0.14, "barrier_standard_error_is": "from the 0.14 eV by which such a contact's cells usually scatter", "chemical_potentials_against_the_elements_eV": {"Cd": -0.81, "S": -0.81, "Gd": 0.0}, "cells": [{"contact_face": "(0001)", "contact_strains_percent": [-1.6, -1.6], "area_angstrom2": 45.2, "formula": "Cd21Gd22S28", "electron_barrier_eV": -0.2, "hole_barrier_eV": 2.36, "interface_energy_J_per_m2": -4.4, "rough_electron_barrier_at_the_opposite_face_eV": 0.12, "k_mesh": [4, 4, 1], "largest_force_eV_per_angstrom": 0.102, "relaxation_settled": true, "thickest_mixed_layer_angstrom": 1.9, "contact_atoms": 22, "contact_atoms_over_3.6_angstrom_from_the_semiconductors": 8, "structure_from_the_learned_potential": {"lattice_angstrom": [[0.0, 7.223, 0.0], [-6.256, -3.612, 0.0], [2.666, 0.67, 41.533]], "species": ["Gd", "Gd", "Gd", "Gd", "S", "S", "S", "Gd", "Gd", "Gd", "S", "S", "Cd", "Cd", "Cd", "S", "S", "S", "Cd", "Cd", "Cd", "S", "S", "S", "Cd", "Cd", "Cd", "S", "S", "S", "Cd", "Cd", "Cd", "S", "S", "S", "Cd", "Cd", "Cd", "S", "S", "S", "Cd", "Cd", "Cd", "S", "S", "S", "Cd", "Cd", "Cd", "S", "S", "Gd", "Gd", "Gd", "S", "S", "S", "Gd", "Gd", "Gd", "Gd", "Gd", "Gd", "Gd", "Gd", "Gd", "Gd", "Gd", "Gd"], "cartesian_positions_angstrom": [[-4.021, -0.368, -17.56], [-0.824, 1.539, -17.34], [-0.976, 5.155, -17.325], [-4.042, 3.219, -17.278], [-1.952, 3.388, -15.418], [-6.196, 3.371, -15.348], [-4.196, 0.331, -15.03], [-4.044, 4.881, -14.056], [-1.882, 1.143, -13.792], [-0.204, 4.644, -13.703], [-6.001, -1.453, -12.424], [-2.192, -1.146, -12.414], [-2.6, 3.222, -11.49], [-5.898, 3.098, -11.274], [-4.436, 0.64, -11.229], [-2.089, 3.62, -8.986], [0.003, 7.248, -8.856], [-4.154, 0.01, -8.833], [-0.03, 2.451, -8.045], [-2.069, 5.99, -8.043], [-4.14, 2.442, -7.998], [-6.256, -1.204, -5.5], [-2.085, 6.019, -5.5], [-4.17, 2.408, -5.5], [-4.17, 0.0, -4.666], [0.0, 0.0, -4.666], [-2.085, 3.612, -4.666], [-4.17, 0.0, -2.112], [0.0, 0.0, -2.112], [-2.085, 3.612, -2.112], [-6.256, -1.204, -1.277], [-2.085, 6.019, -1.277], [-4.17, 2.408, -1.277], [-6.256, -1.204, 1.277], [-2.085, 6.019, 1.277], [-4.17, 2.408, 1.277], [-4.17, 0.0, 2.112], [0.0, 0.0, 2.112], [-2.085, 3.612, 2.112], [-4.17, 0.0, 4.666], [0.0, 0.0, 4.666], [-2.085, 3.612, 4.666], [-6.256, -1.204, 5.5], [-2.085, 6.019, 5.5], [-4.17, 2.408, 5.5], [-1.937, 6.099, 7.987], [-4.291, 2.45, 8.111], [-0.031, 2.28, 8.147], [-4.138, -0.045, 8.447], [-2.118, 3.664, 8.496], [-0.081, 7.144, 9.562], [-3.933, -0.239, 11.063], [-2.187, 3.94, 11.117], [-0.089, 2.396, 11.753], [-4.241, 2.301, 11.841], [-1.691, -0.938, 12.412], [-5.528, 3.981, 13.579], [-2.292, 1.753, 13.596], [-5.862, 0.636, 13.684], [-3.378, 3.951, 15.339], [-0.307, 2.138, 15.491], [-3.512, 0.314, 15.525], [-0.32, 5.844, 15.708], [-1.39, 0.375, 18.449], [-4.485, -1.489, 18.341], [-1.351, 3.951, 18.388], [-4.466, 2.174, 18.345], [-0.314, 5.724, 21.303], [-3.443, 3.973, 21.324], [-0.288, 2.161, 21.325], [-3.475, 0.378, 21.311]]}, "structure_relaxed_in_r2scan": {"lattice_angstrom": [[0.0, 7.223, 0.0], [-6.256, -3.612, 0.0], [2.759, 0.763, 41.676]], "species": ["Gd", "Gd", "Gd", "Gd", "S", "S", "S", "Gd", "Gd", "Gd", "S", "S", "Cd", "Cd", "Cd", "S", "S", "S", "Cd", "Cd", "Cd", "S", "S", "S", "Cd", "Cd", "Cd", "S", "S", "S", "Cd", "Cd", "Cd", "S", "S", "S", "Cd", "Cd", "Cd", "S", "S", "S", "Cd", "Cd", "Cd", "S", "S", "S", "Cd", "Cd", "Cd", "S", "S", "Gd", "Gd", "Gd", "S", "S", "S", "Gd", "Gd", "Gd", "Gd", "Gd", "Gd", "Gd", "Gd", "Gd", "Gd", "Gd", "Gd"], "cartesian_positions_angstrom": [[-4.074, -0.432, -17.604], [-0.811, 1.527, -17.376], [-1.058, 5.154, -17.32], [-4.081, 3.186, -17.321], [-1.972, 3.317, -15.377], [-6.222, 3.331, -15.378], [-4.192, 0.251, -15.061], [-4.162, 4.83, -14.05], [-1.878, 1.04, -13.705], [-0.156, 4.708, -13.648], [-6.045, -1.354, -12.337], [-2.309, -1.37, -12.333], [-2.532, 3.099, -11.427], [-5.788, 3.156, -11.404], [-4.15, 0.634, -11.294], [-2.1, 3.624, -8.934], [0.018, 7.24, -8.91], [-4.167, 0.024, -8.823], [-0.025, 2.42, -8.078], [-2.061, 6.024, -8.079], [-4.165, 2.445, -8.012], [-6.256, -1.204, -5.5], [-2.085, 6.019, -5.5], [-4.17, 2.408, -5.5], [-4.17, 0.0, -4.666], [0.0, 0.0, -4.666], [-2.085, 3.612, -4.666], [-4.17, 0.0, -2.112], [0.0, 0.0, -2.112], [-2.085, 3.612, -2.112], [-6.256, -1.204, -1.277], [-2.085, 6.019, -1.277], [-4.17, 2.408, -1.277], [-6.256, -1.204, 1.277], [-2.085, 6.019, 1.277], [-4.17, 2.408, 1.277], [-4.17, 0.0, 2.112], [0.0, 0.0, 2.112], [-2.085, 3.612, 2.112], [-4.17, 0.0, 4.666], [0.0, 0.0, 4.666], [-2.085, 3.612, 4.666], [-6.256, -1.204, 5.5], [-2.085, 6.019, 5.5], [-4.17, 2.408, 5.5], [-1.954, 6.093, 7.974], [-4.298, 2.456, 8.101], [-0.037, 2.281, 8.121], [-4.15, -0.038, 8.484], [-2.12, 3.66, 8.543], [-0.102, 7.135, 9.562], [-3.87, -0.244, 11.063], [-2.148, 3.946, 11.137], [-0.031, 2.453, 11.836], [-4.192, 2.27, 11.933], [-1.614, -0.943, 12.52], [-5.519, 4.014, 13.619], [-2.25, 1.756, 13.656], [-5.833, 0.671, 13.772], [-3.388, 3.945, 15.408], [-0.307, 2.137, 15.642], [-3.523, 0.272, 15.559], [-0.461, 5.815, 15.89], [-1.356, 0.385, 18.628], [-4.37, -1.476, 18.384], [-1.331, 3.959, 18.513], [-4.468, 2.166, 18.434], [-0.31, 5.689, 21.363], [-3.441, 3.991, 21.371], [-0.239, 2.17, 21.404], [-3.505, 0.404, 21.407]]}}], "notes_on_the_results": {"notes": ["in cell 1 the two interfaces together are rich in the semiconductor's anions, as the search could choose among a face's endings and add atoms; a real contact with fewer to draw on could have another barrier", "at electron barriers under 0.18 eV the Fermi level is inside r²SCAN's own conduction band, whose electrons may hold the barrier up", "in its cell the two crystals have mixed, so the interface isn't abrupt: the barrier there is that of the mixed layer found, and not of the contact's own crystal and face, and the interface energy includes the heat of that reaction, as far as this thin cell and short search let it go", "the search could add or remove atoms at the chemical potentials given, as if from a reservoir, and the interface energy includes what that gained; had the two crystals been their only source, with pure elements left over, the same cells would give −3.40 J/m², or less if those elements reacted in turn", "the calculated gap is 0.2 to 0.4 eV narrower than the measured one"]}, "run_times": ["structure search with the learned potential PET-MAD, 2 runs (71 to 157 atoms): 546 to 792 s each on 16 vCPUs (AMD EPYC, Intel Xeon).", "r²SCAN relaxation in our DFT code (71 atoms): 210 s on 16 vCPUs (AMD EPYC).", "r²SCAN single point in our DFT code (71 atoms): 321 s on 16 vCPUs (AMD EPYC)."]}